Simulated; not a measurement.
{"series": "Loss of OEt from Se(OEt)Z as a radical, in the gas", "what_changes": "the ligand Z, which stays", "about": "These values are gathered from the members' own records, and the series may have further members that aren't given here. A pair of members is compared in the methods that have both. The methods disagree on it if two put it in opposite orders, each by more than any stated margin, and it's otherwise too close to tell if one is within that margin. Signs are counted likewise. A percentage is null where the mean size is within the margin. Agreement between methods doesn't show that they're right.", "quantities": [{"quantity": "the reaction's enthalpy at 298 K, in kJ/mol", "methods_and_checks": ["Single points, in Gaussian bases, on PBE0-D3(BJ) structures, with shared vibrational and spin–orbit terms. CCSD(T) is in a triple-zeta basis, with MP2's correction to quadruple zeta. A member may never have been made. The check that follows covers only the members that are marked as within it. On 36 measured main-group bond enthalpies (nearly all to H, halogens or alkyls, and none of them to Ga or In), ωB97M-V is off by a mean of 10 kJ/mol (3.1%), and passes the marks that were set beforehand."], "members": [{"member": "SeH(OEt) (Z = H)", "ωB97M-V": 206.1, "PBE0-D3(BJ)": 201.1, "r²SCAN-D4": 195.6, "ωB97M(2)": 220.3, "CCSD(T)": 217.0}, {"member": "SeMe(OEt) (Z = Me)", "ωB97M-V": 214.2, "PBE0-D3(BJ)": 207.2, "r²SCAN-D4": 202.6, "ωB97M(2)": 229.0, "CCSD(T)": 226.2}, {"member": "SeCl(OEt) (Z = Cl)", "ωB97M-V": 223.4, "PBE0-D3(BJ)": 217.2, "r²SCAN-D4": 215.2, "ωB97M(2)": 238.6, "CCSD(T)": 235.0}, {"member": "Se(OEt)2 (Z = OEt, ethoxo)", "ωB97M-V": 233.8, "PBE0-D3(BJ)": 224.8, "r²SCAN-D4": 221.2, "ωB97M(2)": 247.6, "CCSD(T)": 245.7}], "agreement": {"margin": 4.0, "all methods": {"on_each_member's_sign": {"agree": 4, "disagree": 0}, "on_each_pair's_order": {"agree": 6, "disagree": 0}}, "PBE0-D3(BJ) against ωB97M-V": {"on_each_member's_sign": {"agree": 4, "disagree": 0}, "on_each_pair's_order": {"agree": 6, "disagree": 0}, "mean_difference": -6.8, "mean_absolute_difference_as_percent_of_the_mean_size": 3.1, "mean_absolute_difference_in_changes_between_members_as_percent_of_their_mean_size": 13.9}, "r²SCAN-D4 against ωB97M-V": {"on_each_member's_sign": {"agree": 4, "disagree": 0}, "on_each_pair's_order": {"agree": 6, "disagree": 0}, "mean_difference": -10.7, "mean_absolute_difference_as_percent_of_the_mean_size": 4.9, "mean_absolute_difference_in_changes_between_members_as_percent_of_their_mean_size": 15.5}, "ωB97M(2) against ωB97M-V": {"on_each_member's_sign": {"agree": 4, "disagree": 0}, "on_each_pair's_order": {"agree": 6, "disagree": 0}, "mean_difference": 14.5, "mean_absolute_difference_as_percent_of_the_mean_size": 6.6, "mean_absolute_difference_in_changes_between_members_as_percent_of_their_mean_size": 5.2}, "CCSD(T) against ωB97M-V": {"on_each_member's_sign": {"agree": 4, "disagree": 0}, "on_each_pair's_order": {"agree": 6, "disagree": 0}, "mean_difference": 11.6, "mean_absolute_difference_as_percent_of_the_mean_size": 5.3, "mean_absolute_difference_in_changes_between_members_as_percent_of_their_mean_size": 3.9}}}, {"quantity": "the length of the bond that breaks, in Å", "methods_and_checks": ["Relaxed in PBE0-D3(BJ), in the DFT code. On 33 measured gas-phase bond lengths, PBE0-D3(BJ) is off by a mean of 0.009 Å (0.5%), and passes the marks that were set beforehand."], "members": [{"member": "SeH(OEt) (Z = H)", "PBE0-D3(BJ)": 1.791}, {"member": "SeMe(OEt) (Z = Me)", "PBE0-D3(BJ)": 1.796}, {"member": "SeCl(OEt) (Z = Cl)", "PBE0-D3(BJ)": 1.761}, {"member": "Se(OEt)2 (Z = OEt, ethoxo)", "PBE0-D3(BJ)": 1.777}]}]}